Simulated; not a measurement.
{"formula": "La6YAl", "space_group": "P4/mmm", "property": "Bader charges", "method": {"name": "r²SCAN, with Bader's analysis of the density", "program": "our DFT code", "known_error": "In our tests on over 100 crystals, our DFT code's and VASP's mean charges of an element differed by 0.01 e in the median, and by about 0.3 e at most, in perchlorates, where our DFT code's match a calculation with all the electrons."}, "notes": ["Sites are numbered by element in the order of the structure's list, and are given only where an element's atoms differ by 0.05 e or more.", "A Bader charge is not an oxidation state: in a salt it's usually smaller, and in an alloy it also counts how the atoms share the space.", "Our own script averages the atoms' charges, and gives any maximum of the density on a bond between two like atoms of a non-metal or metalloid to those atoms.", "Electrons between the atoms, as in an electride, count as an atom's unless the density has a maximum there."], "structure": {"cell": {"a": 5.065, "c": 10.508}, "sites": [["La", "1a", 0, 0, 0], ["La", "1b", 0, 0, 0.5], ["La", "4i", 0, 0.5, 0.2635], ["Y", "1c", 0.5, 0.5, 0], ["Al", "1d", 0.5, 0.5, 0.5]], "relaxed_in": "r²SCAN", "starting_structure": "a calculated one from the Alexandria database"}, "values": {"mean_charges_e": {"La": 0.25, "Y": 0.05, "Al": -1.53}, "charges_of_unlike_sites_e": {"La1": -0.01, "La2": 0.41, "La3": 0.27}, "mean_basin_volumes_Å3": {"La": 33.2, "Y": 33.1, "Al": 37.0}}, "ground_state": {"method": "r²SCAN", "program": "our DFT code", "energy_above_hull_meV_per_atom": 59, "magnetic_order": "none"}, "run_times": {"this_property": ["Our DFT code, r²SCAN single point with Bader charges (8 atoms, 384 k-points): 31 s on 4 vCPUs (AMD EPYC)."]}}